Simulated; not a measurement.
{"step": "Ta(CH3)3Cl2* → Ta(CH3)2Cl2* + CH3*", "covered_by": "I*, 10 in the cell, or 6.5 a nm²", "face": "TaSi₂(10-12)", "about": "Part of a network of reactions for the thermal atomic layer deposition of TaSi2 on itself. The slab was cut from the crystal at rev-vdW-DF2's lattice (a = 4.800, c = 6.586 Å), and is 7.6 Å thick, with its lowest 52% of atoms held and Si outermost. In rev-vdW-DF2 it had the lowest surface energy of 24 endings of 6 low-index faces that aren't polar, each in its smallest cell, at chemical potentials midway between those of the film's equilibria with its two neighbouring solids. In rev-vdW-DF2's tests of this slab with Cl, CO and an adatom, a finer k-mesh than the energies' moved an energy of adsorption by up to 0.009 eV (0.6%), a wider cell (where the site was the same) by 0.01 eV (0.7%), and more held layers by 0.06 eV (3.8%), where the percentages are of those energies' mean size.", "method": "Plane-wave PAW DFT in our DFT code. rev-vdW-DF2 made the structures and vibrations, from starts that learned potentials proposed, and r²SCAN+rVV10, optB88-vdW and RPBE are single points on those structures. optB88-vdW is close kin to rev-vdW-DF2, so their agreement shows little. RPBE has no dispersion, so it binds large fragments too weakly, to the slab and to each other. A star marks what is adsorbed. Energies are electronic, with no zero-point energy unless they say so. PET-MAD ran with D3 dispersion. The slab is Ta27Si60, with its lowest 45 atoms held, in a cell of 1.53 nm² by 27.5 Å, with a dipole correction. Its k-mesh is 2×2 shifted for structures and 3×3 shifted for energies, which are extrapolated from a Gaussian smearing of 0.2 eV. Each energy had a search for lower electronic states. rev-vdW-DF2's also tested for a magnet, and the other methods have spin only where it found one. In a bond or a structure the slab's atoms are marked (s) and the layer's (l), and z is from the slab's highest atom under the layer alone. Atoms count as bonded within 1.22 times the sum of their covalent radii plus 0.1 Å, and hollows of different stacking aren't told apart. Wavenumbers are with the slab held still, so by the reduced mass the stretch of a bond to one of its atoms is too low, by up to about half where that atom is much the lighter. The layer is held still too, so the stretch of a heavy atom's bond to one of its light atoms can be several times too low. The layer's copies are spectators, and whatever the equation names is added to them. Every structure has that same count, which stay whole on the slab but are arranged anew, and its energy is taken against the layer alone, as its own search arranged it, which needn't be the lowest way. What is added can squeeze the spectators into the rest of a small cell, which can cost more than on a wide face at this coverage. Only a metal atom that is added, bare or in a complex, may bond to spectators, and not if one of its ligands is their like. Any other bond to one counts as another species, and so as another step. Whether such a layer would form, or last at a process's temperature, isn't tested here. Each reactant and product is at its lowest found, in a cell of its own with the whole layer. But Ta(CH3)3Cl2* was sought by landing the free molecule, so a lower form may lie behind a barrier. A path may pass through such a form, and the values still count from the given one.", "the_layer_alone_in_rev-vdW-DF2": {"copies_by_their_bonds": {"I to 1 Si and 1 Ta": 5, "I to 1 Si": 4, "I to 1 Ta": 1}, "it_rebuilds_the_face": "It moves atoms of the slab by up to about 0.8 Å."}, "search": "The learned potential PET-MAD began 18 scans and 40 guesses with the bonds half made, tried tops in 112 further arrangements of the spectators, and refined the lowest. DFT tried 2 of its lowest paths, and a lower one may exist. Moves between sites, of the spectators too, are taken to be faster than the step.", "known_errors": ["Against 15 barriers of small molecules on Ru, Rh, Ir and NiAl, derived from measurements (three are those of functionals that match molecular beams, one of them RPBE), the mean absolute error was 0.41 eV (46% of the mean size) in rev-vdW-DF2, 0.50 (55%) in r²SCAN+rVV10, 0.35 (39%) in optB88-vdW and 0.16 (18%) in RPBE. On average rev-vdW-DF2 put the 7 from the gas 0.56 eV (77%) too low, the 5 splittings on the surface 0.29 eV (31%) too low and the 3 recombinations 0.28 eV (22%) too high. In rev-vdW-DF2, 29 differences between them of over 0.2 eV (0.87 on average) were 58% off, and 86% had the right sign. So rev-vdW-DF2 missed our pass mark (0.2 eV and 25%, with differences under 50% off and 85% right in sign). RPBE met it. Trends between faces are barely tested. No measured case had a halogen, a precursor or a large ligand, or was on Mo or a silicide.", "In all 26 whole reactions that were checked against tabulated enthalpies (of metal halides, carbonyls and RuO₄), all four methods put the way from the gaseous precursor to the film too far uphill, by a mean 1.6 to 1.9 eV a molecule (47% to 57% of the mean size). Their spread doesn't show this error, and how it's shared among the steps is unknown.", "That check is of clean faces. Among spectators only two values were checked, water's binding among O on Ru and CO's barrier to burning among O on Rh (with 0.44 of a layer, against the measured 0.5), and the mean absolute error was 0.18 eV (20% of the mean size) in rev-vdW-DF2, 0.33 (37%) in r²SCAN+rVV10, 0.18 (21%) in optB88-vdW and 0.27 (30%) in RPBE. These are too few for a pass.", "A lower arrangement may exist. A fragment that is no step's reactant has seldom had such a start.", "Of 161 random states and tops on covered faces, a search twice as long from another seed found one lower by over 0.1 eV for 29 (18%), by 1.12 eV at most, and only a higher one for 25. It found one for 1 of the 2 that had none.", "In 14 random cases with no spin in the narrower cells, VASP's r²SCAN+rVV10 gave the saddles' heights over their two ends within 0.008 eV of this program's on average (1.0% of their mean size), and 0.04 eV at worst."], "outcome": "On the lowest proposed path DFT couldn't converge this step's saddle, so the barrier is only an estimate, which may be too high or too low. The top is no stationary point: DFT relaxed it with its reacting coordinates held where PET-MAD's path was highest, and with springs on any other bond within the adsorbate that was about to part. ", "top_above_the_reactants_eV": {"clean": {"rev-vdW-DF2": 0.3, "r²SCAN+rVV10": 0.32, "optB88-vdW": 0.29, "RPBE": 0.31}}, "top_above_the_free_molecule_eV": {"clean": {"rev-vdW-DF2": -0.95, "r²SCAN+rVV10": -0.94, "optB88-vdW": -0.8, "RPBE": 1.19}}, "in_rev-vdW-DF2": {"apart": {"Ta(CH3)3Cl2*": "it lies clear of the slab", "CH3*": "C to 1 Si"}, "at_the_top": {"bonds_to_the_slab_Å": {"C10–Ta(s)": [2.39]}, "own_bonds_Å": {"Ta1–C2": 2.15, "Ta1–C6": 2.16, "Ta1–C10": 2.69, "Ta1–Cl14": 2.32, "Ta1–Cl15": 2.31}, "bader_charge_e": -0.05, "bader_charges_e": {"Ta1": 2.23, "C2": -0.43, "C6": -0.44, "C10": -0.47, "Cl14": -0.54, "Cl15": -0.53}, "work_function_eV": {"the_layer_alone": 4.92, "with_it": 4.55}, "wavenumbers_cm-1": "47i 34 42 71 76 84 98 118 164 172 184 196 242 249 262 337 348 361 366 416 512 552 591 676 682 730 809 891 1158 1169 1337 1353 1357 1367 1377 1384 2843 2885 2904 2950 2983 2998 3030 3039 3047", "to_the_nearest_spectators_Å": ["Ta1–I(l) 2.95", "H13–I(l) 2.99", "H11–I(l) 3.22"]}}, "notes": ["Ta(CH3)3Cl2* is bound differently on the clean face (Ta to 3 Si and 3 Ta; C to 1 Si; C to 1 Ta; H to 1 Ta; Cl to 1 Ta (×2)), so the two faces' values are of unlike states.", "The two faces' tops are bound in unlike ways, so their difference includes a change of path.", "In RPBE the reactant lies above the free molecule at this structure, so barriers and rates from that state mean little there."], "doubts": ["Some of these results are doubtful; see the notes after them."], "notes_on_the_results": {"doubts": ["Ta(CH3)3Cl2*, with the layer, moves an atom of the slab by about 0.82 Å, so it doesn't simply lie on the face as that was cut.", "In rev-vdW-DF2 2 of 6 starts of Ta(CH3)3Cl2* didn't stay as they were. The lowest of those bonded to a spectator, or changed or pushed off one, 0.01 eV below the given state, which may be short-lived.", "CH3*, with the layer, moves an atom of the slab by about 1.31 Å, so it doesn't simply lie on the face as that was cut.", "In rev-vdW-DF2 1 of 3 starts of CH3* didn't stay as they were. The lowest of those bonded to a spectator, or changed or pushed off one, 0.11 eV above the given state.", "The top, with the layer, moves an atom of the slab by about 1.0 Å, so it doesn't simply lie on the face as that was cut."]}, "run_times": ["a search for a fragment's layers with the learned potential PET-MAD (103 atoms): 1,424 s on 16 vCPUs (AMD EPYC).", "anneals by molecular dynamics, and relaxations with a learned potential, and not DFT (97 atoms): 120 s on one shared H100.", "relaxations with a learned potential, and not DFT (97 atoms): 1 s on one shared H100.", "rev-vdW-DF2 relaxation of a slab in our DFT code, 5 runs (97 atoms): 95 to 141 s each on 16 vCPUs (AMD EPYC).", "rev-vdW-DF2 single point on a slab in our DFT code, with a search for lower electronic states, 4 runs (97 to 112 atoms): 62 to 515 s each on 16 vCPUs (AMD EPYC).", "a search for a fragment's poses with the learned potential PET-MAD (102 atoms): 1,146 s on 16 vCPUs (AMD EPYC).", "a search for a step's saddles with the learned potential PET-MAD, 2 runs (102 to 112 atoms): 1,246 to 1,738 s each on 16 vCPUs (AMD EPYC, Intel Xeon).", "a search for a fragment's poses among spectators with the learned potential PET-MAD (112 atoms): 665 s on 16 vCPUs (AMD EPYC).", "rev-vdW-DF2 search for a saddle and its ends in our DFT code, with the learned potential PET-MAD choosing the steps (112 atoms): 2,649 s on 16 vCPUs (Intel Xeon).", "r²SCAN+rVV10 single point on a slab in our DFT code, with a search for lower electronic states, 2 runs (97 to 112 atoms): 264 to 335 s each on 16 vCPUs (AMD EPYC).", "optB88-vdW single point on a slab in our DFT code, with a search for lower electronic states, 2 runs (97 to 112 atoms): 115 to 126 s each on 16 vCPUs (AMD EPYC, Intel Xeon).", "RPBE single point on a slab in our DFT code, with a search for lower electronic states, 2 runs (97 to 112 atoms): 93 to 123 s each on 16 vCPUs (AMD EPYC, Intel Xeon).", "rev-vdW-DF2 force constants of an adsorbate by finite differences in our DFT code, 3 runs (112 atoms): 732 to 3,185 s each on 16 vCPUs (AMD EPYC, Intel Xeon)."]}